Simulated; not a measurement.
{"formula": "P3N5", "space_group": "Imm2", "property": "Seebeck coefficient against doping and temperature", "of": {"carriers": "electrons"}, "method": {"name": "Boltzmann equation at a constant relaxation time, on r²SCAN's bands with spin–orbit coupling", "program": "The DFT code and BoltzTraP2 26.3.1", "known_error": "In our only tests with gaps over 1 eV in r²SCAN, on three oxides and TiCoSb, whose gaps reach 2.2 eV, it fell short of all 14 measured coefficients, typically by a third."}, "notes": ["BoltzTraP2 interpolated the bands from 553 k-points that symmetry leaves distinct, and misses further points near the edges by about 1 meV.", "Each mass is that of one parabolic band with as many electrons and the same conductivity or Seebeck coefficient.", "The values without an axis are for grains of all orientations side by side.", "While one sign of carrier conducts, the coefficient depends on how the relaxation time changes with energy, and not on its length. The second set of values has scattering in proportion to the density of states, which in doped crystals missed measurements by more, nearly always falling short, and sometimes had the wrong sign.", "The highest power factor is sought among the dopings of 10¹⁷ to 10²¹ per cm³ that give the coefficient the carriers' own sign, and leave the Fermi level within 0.5 eV of the gap.", "Doping only moves the Fermi level in the static crystal's bands, which is crude at 10²¹ per cm³. Phonon drag and polarons are left out, and whether the crystal can be so doped or so heated isn't calculated.", "The remaining notes are on the crystal's structure and ground state.", "The measured crystal that matches it was made under high pressure, and may be only metastable at normal pressure.", "A real form can lie above another if it is made at high pressure or temperature. DFT can also misrank two forms, as r²SCAN puts rutile above anatase, and hcp Co above bcc.", "The gap in r²SCAN is typically 20 to 30% too narrow, by our tests."], "structure": {"cell": {"a": 2.616, "b": 12.933, "c": 4.433}, "sites": [["P", "2a", 0, 0, 0], ["P", "4d", 0, 0.3176, 0.1532], ["N", "2b", 0, 0.5, 0.6971], ["N", "4d", 0, 0.1039, 0.7769], ["N", "4d", 0, 0.2249, 0.427]], "relaxed_in": "r²SCAN", "starting_structure": "a measured one from the Crystallography Open Database"}, "values": {"net_doping_per_cm3": [1e+18, 1e+19, 1e+20, 1e+21], "seebeck_coefficient_microvolt_per_K": {"300 K": [-601, -403, -209, -52], "600 K": [-674, -476, -279, -98], "900 K": [-717, -519, -321, -134]}, "seebeck_coefficient_with_scattering_by_density_of_states_microvolt_per_K": {"300 K": [-559, -362, -176, -37], "600 K": [-640, -442, -246, -73], "900 K": [-684, -486, -289, -104]}, "seebeck_coefficient_by_axis_microvolt_per_K": {"a": {"300 K": [-608, -410, -217, -65], "600 K": [-689, -491, -295, -116], "900 K": [-738, -540, -342, -157]}, "b": {"300 K": [-592, -394, -198, -24], "600 K": [-649, -450, -252, -57], "900 K": [-681, -482, -284, -88]}, "c": {"300 K": [-604, -406, -215, -63], "600 K": [-684, -486, -290, -106], "900 K": [-723, -525, -327, -133]}}, "conductivity_over_relaxation_time_1e18_per_ohm_m_s": {"300 K": [0.028, 0.28, 2.7, 21], "600 K": [0.024, 0.24, 2.3, 20], "900 K": [0.021, 0.21, 2.1, 18]}, "conductivity_over_relaxation_time_by_axis_1e18_per_ohm_m_s": {"a": {"300 K": [0.032, 0.32, 3.2, 30], "600 K": [0.031, 0.31, 3.1, 29], "900 K": [0.029, 0.29, 2.9, 28]}, "b": {"300 K": [0.033, 0.33, 3.2, 19], "600 K": [0.025, 0.25, 2.4, 16], "900 K": [0.019, 0.19, 1.8, 13]}, "c": {"300 K": [0.017, 0.17, 1.7, 15], "600 K": [0.016, 0.16, 1.6, 14], "900 K": [0.014, 0.14, 1.4, 13]}}, "fermi_level_above_the_conduction_band_bottom_eV": {"300 K": [-0.12, -0.06, 0.01, 0.14], "600 K": [-0.29, -0.17, -0.05, 0.13], "900 K": [-0.48, -0.3, -0.12, 0.11]}, "conductivity_mass_in_electron_masses": {"300 K": [1.0, 1.0, 1.0, 1.3], "600 K": [1.2, 1.2, 1.2, 1.4], "900 K": [1.3, 1.3, 1.4, 1.6]}, "seebeck_mass_in_electron_masses": {"300 K": [2.3, 2.3, 2.2, 1.8], "600 K": [2.0, 2.0, 2.0, 1.7], "900 K": [1.9, 1.9, 1.9, 1.7]}, "highest_power_factor_over_relaxation_time_1e10_W_per_m_K2_s": {"300 K": 13, "600 K": 24, "900 K": 34}, "doping_at_that_power_factor_per_cm3": {"300 K": 2e+20, "600 K": 4e+20, "900 K": 6e+20}, "seebeck_coefficient_at_that_power_factor_microvolt_per_K": {"300 K": -161, "600 K": -171, "900 K": -172}, "gap_of_these_bands_eV": 3.21}, "ground_state": {"method": "r²SCAN", "program": "dft", "energy_above_hull_meV_per_atom": 88, "magnetic_order": "none"}, "notes_on_the_results": {"notes": ["The bands have a gap of 3.21 eV, against a gap of 3.22 eV without spin–orbit coupling.", "Within 0.3 eV of their bottom, the conduction bands have minima at a point near k = (0.46, 1, 0.39) (4 valleys). Here k is in the reciprocal axes of the conventional cell. Valleys with a barrier of under 15 meV between them count as one.", "The remaining notes are on the crystal's structure and ground state.", "The crystal lies 88 meV per atom above another structure of this formula, one from the Materials Project in space group C2/c."]}, "run_times": {"this_property": ["r²SCAN+SOC single point with band energies, 3 runs (8 atoms, 135 k-points): from 9 s (bands at 93 k-points) to 19 s (bands at 242 k-points) on 16 vCPUs (AMD EPYC), summing to 41 s.", "BoltzTraP2, band interpolation and Boltzmann transport (8 atoms, 8 bands, 553 irreducible k-points): 9 s on 4 vCPUs (AMD EPYC).", "BoltzTraP2, band interpolation and search for valleys (8 atoms, 8 bands, 553 irreducible k-points): 7 s on 4 vCPUs (AMD EPYC).", "Together these used 12 vCPU-minutes."]}}